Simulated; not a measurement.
{"formula": "InAs", "space_group": "F-43m", "property": "barrier to an atom's migration", "of": {"atom": "As", "mechanism": "interstitial", "path": "the easiest"}, "method": {"name": "r²SCAN+rVV10 in a supercell, on paths from nudged elastic bands in the learned potential PET-MAD", "program": "The DFT code, with UPET 0.3.1 and ASE 3.30 for the paths", "known_error": "For insulators' own interstitials we have compared only four barriers with measurements, and plain r²SCAN was 0.2 to 0.4 eV too low for F in three fluorites, and 0.06 for Ag in AgBr."}, "notes": ["The barrier is the least energy, above the lowest form of one isolated interstitial, at which the hops that were found join into an endless path. The energy to make the interstitial, its binding to other defects, and zero-point motion are left out.", "The supercell has 54 atoms and repeats every 12.9 Å, with the crystal's lattice held. The supercell is neutral, but its interstitial may pass charge to the crystal's bands, and a real one may be charged.", "The potential's own values, the hops' lengths and the size corrections come from structures that the learned potential PET-MAD relaxed and DFT didn't. The potential was trained on r²SCAN.", "Each energy has its own size correction, for the strain between the defect and its periodic copies, which the potential finds in a cell of 324 atoms.", "For such a defect a potential can be much farther from DFT than for a simple ion in a salt.", "Fixed settings of the search for hops, unless a run says otherwise: BFGS relaxes the defect's forms to 0.015 eV/Å or for 150 steps, whichever comes first. A band starts with 5 to 9 images between its ends, and has springs of 1 eV/Å² and the improved tangent. FIRE moves it to 0.3 eV/Å or for 25 steps, and then, with its top image climbing and looser limits for the others, to 0.04 eV/Å or for 80 steps. A band that passes a resting place is split there. A top image that hasn't settled is then moved on its own, by BFGS. A hop is given up if its ends relax to other places, if over 0.12 eV/Å is left on its top image, or if an atom jumps over 2.2 Å between images. In a larger cell BFGS relaxes each form and saddle to 0.01 eV/Å or for 110 steps, with a saddle kept from moving along its band. Any band still running 120 minutes into the search is stopped, and so is any relaxation at 180 minutes.", "Fixed settings of DFT's correction of a hop: it takes up to 10 quasi-Newton steps, which start from the potential's force constants and move no atom over 0.2 Å. They end once the next is predicted to change the energy by under 0.02 eV, or 0.06 after the last that is allowed, and that change is added. A saddle whose first forces reach 0.15 eV/Å (rms) is also tested by a step off it."], "caution": "Some of these results are doubtful; see the notes after them.", "structure": {"cell": {"a": 6.083}, "sites": [["In", "4a", 0, 0, 0], ["As", "4c", 0.25, 0.25, 0.25]], "relaxed_in": "r²SCAN+rVV10", "starting_structure": "a measured one from the Crystallography Open Database"}, "values": {"barrier_eV": 0.23, "path_crosses_the_crystal": "in all three directions", "hops_calculated_in_DFT": [{"between": "form A and form B", "atoms_move_by_Å": [1.66, 1.32], "saddle_above_the_lowest_form_eV": 0.23}], "energy_above_the_lowest_form_eV": {"form A": 0.0, "form B": 0.08}, "neighbours_of_the_atom_that_moves_farthest": {"at_the_limiting_saddle": "1 As at 2.34 Å and 2 In at 2.54 to 2.70 Å", "nearest_other_atom_there": "As at 3.16 Å"}, "size_correction_in_the_barrier_eV": 0.06, "by_the_learned_potential_alone": {"barrier_eV": 0.37, "energies_along_the_limiting_hop_without_size_correction_eV": [0.01, 0.12, 0.23, 0.25, 0.31, 0.17, 0.05], "limiting_hop_bows_by_Å": 0.6}}, "ground_state": {"method": "r²SCAN+rVV10", "program": "dft", "energy_above_hull_meV_per_atom": 0, "magnetic_order": "none"}, "notes_on_the_results": {"notes": ["As the potential relaxes it, without DFT, the interstitial can rest in several forms. Form A is at (0.21, 0.37, 0.63), with 2 As at 2.46 Å and 1 In at 2.50 Å (1 atom of In has moved 1.1 Å). Form B, which is 0.13 eV higher, is a pair of As atoms 2.38 Å apart, in place of one on a site of As. Form C, which is 0.29 eV higher, is at (0.04, 0.28, 0.72), with 1 As at 2.31 Å and 2 In at 2.55 to 2.81 Å. Form D, which is 0.33 eV higher, is at (0.00, 0.00, 0.50), with 4 As at 2.65 to 2.69 Å and 6 In at 3.14 to 3.18 Å.", "As the potential relaxes it, form A has equivalent places 0.7 Å apart, which the search counts as one. No saddle was sought for the step between them, so if the path needs that step, the barrier may be higher.", "The supercell's net moment is 0.0 μB with the interstitial at rest, and 0.0 at the saddle. Each was started from one pattern of spins, and other states of the spins or orbitals, which weren't searched, could shift the barrier.", "On the potential's interstitial and saddle, r²SCAN+rVV10 found forces of 0.10 eV/Å (rms). Relaxing them in r²SCAN+rVV10 moved atoms by up to 0.12 Å. That took 1 step for the interstitial and 1 step for the saddle.", "In the supercell the potential has 0.31 eV for the saddle that limits its own easiest path, and on the same structures, with no atom moved, a second potential, PET-OMat, has 0.27 eV.", "The search follows a limited number of forms and hops, and can miss a lower path. Of 22 candidate hops, 8 were followed to a saddle, and 5 of those proved to be several hops in a row.", "The remaining notes are on the crystal's structure and ground state.", "In r²SCAN+rVV10, a gap as narrow as this crystal's is often half the real one, or less."]}, "run_times": {"this_property": ["The learned potential PET-MAD, relaxations and nudged elastic bands for an interstitial's hops (55 atoms, at least 8 paths, minima and saddles relaxed again with 325 atoms): 13 min on 16 vCPUs (AMD EPYC).", "The learned potential PET-MAD, finite-difference Hessian to precondition DFT's steps, 3 runs (55 atoms): 27 to 28 s each on 4 vCPUs (Intel Xeon), summing to 82 s.", "r²SCAN+rVV10 single point, 6 runs (55 atoms, 4 k-points, spin-polarised): 2.6 to 37 min each on 16 vCPUs, summing to 55 min.", "Together these used 18 vCPU-hours."]}}